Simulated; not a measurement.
{"formula": "Rh2Pt6Cu", "space_group": "C2/m", "property": "magnetic ground state among collinear orders", "method": {"name": "r²SCAN", "program": "dft", "known_error": "On metals with no moment on V to Ni or in an f shell in our tests, it told rightly whether a magnet has a net moment or is an antiferromagnet in 4 of 7, gave moments to 7 of 18 that have no magnetic order, and made weak magnets' moments several times too large. Its competing phases and elements may have used any of our builds. Put on one zero, their energies agreed within 0.13 meV per atom in nine of ten, but about one magnetic run in fifty ended in another state."}, "notes": ["The moments are spins alone, and a site's is that within a sphere whose radius is about 0.4 of its atom's shortest bond.", "A label such as Pt1 counts that element's sites, in the structure's order.", "The values with spin–orbit coupling rest on a further run, with no atom moved and the spins started along c. All the others leave it out.", "The magnetic orders were compared without spin–orbit coupling, which is strong on Rh, and can change which is lowest.", "r²SCAN can give a metal moments that are too large, or that the real one lacks, and can choose the wrong order."], "caution": "Some of these results are doubtful; see the notes after them.", "values": {"magnetic_order": "ferromagnetic", "kind_of_order_is_decided_in_this_method": true, "net_moment_μB_per_formula_unit": 3.25, "magnetisation_T": 0.29, "site_moments_μB": {"Rh": 0.86, "Pt1": 0.27, "Pt2": 0.26, "Pt3": 0.24, "Cu": 0.08}, "spin_polarisation_at_fermi_level_percent": -6, "with_spin_orbit": {"sizes_of_spin_moments_μB": {"Rh": 0.76, "Pt": 0.23}, "net_spin_moment_μB_per_formula_unit": 2.89}, "without_it_on_the_same_k_points": {"sizes_of_spin_moments_μB": {"Rh": 0.88, "Pt": 0.27}, "net_spin_moment_μB_per_formula_unit": 3.35}, "list_of_orders": [{"order": "parallel spins", "energy_meV_per_magnetic_atom": 0}, {"order": "spins opposed in all of the Rh–Rh pairs at 3.84 Å, 1/3 at 4.75 Å and none at 4.80 Å (0.7 μB on Rh and 0.1 μB on Pt)", "energy_meV_per_magnetic_atom": 15.7}, {"order": "spins opposed in none of the Rh–Rh pairs at 3.84 Å, none at 4.75 Å and all at 4.80 Å (0.5 μB on Rh)", "energy_meV_per_magnetic_atom": 25}, {"order": "spins opposed in all of the Rh–Rh pairs at 3.84 Å, 2/3 at 4.75 Å and none at 4.80 Å (0.3 μB on Rh and 0.1 μB on Pt)", "energy_meV_per_magnetic_atom": 26}]}, "structure": {"cell": {"a": 8.688, "b": 3.869, "c": 8.262, "beta": 108.49}, "sites": [["Rh", "4i", 0.3351, 0, 0.7805], ["Pt", "4i", 0.0021, 0, 0.6764], ["Pt", "4i", 0.332, 0, 0.1053], ["Pt", "4i", 0.3332, 0, 0.4444], ["Cu", "2a", 0, 0, 0]], "relaxed_in": "r²SCAN", "starting_structure": "a calculated one from the Alexandria database"}, "ground_state": {"method": "r²SCAN", "program": "dft", "energy_above_hull_meV_per_atom": 31}, "notes_on_the_results": {"notes": ["By their coarse meshes of k-points, the list's energies can be several meV off.", "The polarisation is averaged over about 0.1 eV, and is negative since it favours the minority spin.", "This is the lowest state found from 13 collinear starts. The list's distances and energies, per Rh, are from rougher runs with fewer k-points, on the structure relaxed from parallel spins. With the two compared states relaxed and with the full k-points, the best other state lies 16.6 meV per Rh higher. The list leaves out the state without moments, which lies at +28."]}}